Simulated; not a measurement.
{"formula": "In7AlAs8", "space_group": "F-43m", "property": "barrier to an ion's migration", "of": {"ion": "Al", "charge": 3, "mechanism": "interstitial", "path": "the easiest"}, "method": {"name": "r²SCAN+rVV10 in a supercell, on paths from nudged elastic bands in the learned potential PET-MAD", "program": "The DFT code, with UPET 0.3.1 and ASE 3.30 for the paths", "known_error": "For insulators' own interstitials we have compared only four barriers with measurements, and plain r²SCAN was 0.2 to 0.4 eV too low for F in three fluorites, and 0.06 for Ag in AgBr."}, "caution": "The crystal's structure or ground state is in some doubt; see the notes after the results.", "values": {"barrier_eV": null}, "structure": {"cell": {"a": 12.055}, "sites": [["In", "4a", 0, 0, 0], ["In", "24g", 0.0007, 0.25, 0.25], ["Al", "4b", 0.5, 0.5, 0.5], ["As", "16e", 0.3804, 0.3804, 0.3804], ["As", "16e", 0.875, 0.875, 0.875]], "relaxed_in": "r²SCAN+rVV10", "starting_structure": "an ordered model of a disordered alloy, made by putting other elements into a structure from the Materials Project or the Crystallography Open Database and relaxing it with the learned potential PET-OMat"}, "ground_state": {"method": "r²SCAN+rVV10", "program": "dft", "energy_above_hull_meV_per_atom": 8, "magnetic_order": "none"}, "notes_on_the_results": {"notes": ["No barrier is given, since with the charge of Al as a simple ion, the saddle's supercell has no gap left, so either that isn't its charge or the supercell is too small.", "The search ran in the learned potential PET-MAD, in a supercell of 64 atoms that repeats every 12.1 Å, with the crystal's lattice held. The interstitial is made by adding Al³⁺, against a uniform background charge. A real interstitial may take a lower charge than that.", "As the potential relaxes it, without DFT, the interstitial can rest in several forms. Form A is at (0.25, 0.25, 0.75), with 4 As at 2.54 Å and 6 In at 3.18 Å. Form B, which is 0.05 eV higher, is at (0.00, 0.25, 0.00), with 4 As at 2.54 Å, 1 Al at 3.10 Å and 5 In at 3.18 Å. Form C, which is 0.71 eV higher, is at (0.25, 0.25, 0.25), with 4 As at 2.65 Å and 6 In at 3.15 Å. Form D, which is 0.89 eV higher, is at (0.14, 0.64, 0.14), with 3 As at 2.72 Å, 1 Al at 2.77 Å and 3 In at 2.83 Å. In r²SCAN+rVV10, with the potential's correction for the cell's size, form A is the lowest, and form B is 0.09 eV higher.", "Energies are counted from the interstitial's lowest form, and the potential's values, with the same correction for the cell's size, are in brackets. Those, and the lengths of the hops, come from structures that the potential relaxed and DFT didn't. The interstitial's hops calculated in r²SCAN+rVV10 are one from form A to form D, of 2.25 Å along ⟨111⟩, with its saddle at 1.25 eV (1.03); one from form B to form D, of 2.74 Å, at 1.28 eV (1.04).", "DFT's steps broke off before they had settled the saddle at 1.28 eV, so that energy is only the last step's, and is no result. The potential's own energies, on structures that it relaxed and DFT didn't, give 1.04 eV. Taken as they stand, DFT's give a path in all three directions at 1.28 eV, which includes +0.06 eV for the cell's size, from structures that the potential relaxed and DFT didn't. That figure comes from a run that broke down, so it is no result.", "In the supercell the potential has 0.98 eV for the saddle that limits its own easiest path, and on the same structures, with no atom moved, a second potential, PET-OMat, has 0.94 eV.", "The remaining notes are on the crystal's structure and ground state.", "In r²SCAN+rVV10, a gap as narrow as this crystal's is often half the real one, or less."]}, "run_times": {"this_property": ["The learned potential PET-MAD, relaxations and nudged elastic bands for an interstitial's hops (65 atoms, at least 2 paths, minima and saddles relaxed again with 257 atoms): 1.7 min on 16 vCPUs (Intel Xeon).", "The learned potential PET-MAD, finite-difference Hessian to precondition DFT's steps, 4 runs (65 atoms): 38 to 70 s each on 4 vCPUs (AMD EPYC), summing to 3.6 min.", "r²SCAN+rVV10 single point, 2 runs (65 atoms, 4 k-points, charged cell): 33 to 40 s each on 4 vCPUs (AMD EPYC).", "r²SCAN+rVV10 single point, 17 runs (65 atoms, 4 k-points, charged cell): 14 to 44 s each on 16 vCPUs, summing to 6.4 min.", "Together these used 2.5 vCPU-hours."]}}